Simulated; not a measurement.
{"formula": "AlPSe3S", "space_group": "P1", "property": "surface energy and band edges", "of": {"face": "(1 1 2)", "terminations": ["Se, with Se at 0.23 Å and AlP at 0.83 Å beneath it as cut", "Se, with S at 0.22 Å beneath it as cut"]}, "method": {"name": "r²SCAN+rVV10 on a slab", "program": "dft"}, "notes": ["The cut isn't flat, but goes round some atoms.", "The cut breaks 2.0 Al–S (2.28 Å) and 2.0 P–Se (2.22 Å) bonds per nm², for the two new faces together.", "The slab's two sides differ, so its energy and stress are their means, and any pair of numbers is in the order of the terminations.", "The slab is bare and stoichiometric. A learned potential (PET-OMat) chose its cut.", "The remaining notes are on the crystal's structure and ground state.", "The gap in r²SCAN+rVV10 is typically 20 to 30% too narrow, by our tests."], "caution": "Some of these results are doubtful; see the notes after them.", "structure": {"cell": {"a": 5.7, "b": 5.774, "c": 6.051, "alpha": 61.62, "beta": 62.75, "gamma": 89.98}, "sites": [["Al", "1a", 0, 0, 0], ["P", "1a", 0.7588, 0.2481, 0.5092], ["Se", "1a", 0.1212, 0.1493, 0.2516], ["Se", "1a", 0.4078, 0.8826, 0.7619], ["Se", "1a", 0.6384, 0.5944, 0.2527], ["S", "1a", 0.8559, 0.345, 0.7494]], "relaxed_in": "r²SCAN+rVV10", "starting_structure": "a calculated one from the Open Quantum Materials Database", "slab": {"atoms": 42, "thickness_A": 21.0, "surface_cell": {"a": 6.14, "b": 8.11, "gamma": 90.0}}}, "values": {"mean_surface_energy_J_per_m2": null, "ionisation_energy_eV": null, "electron_affinity_eV": null}, "ground_state": {"method": "r²SCAN+rVV10", "program": "dft", "energy_above_hull_meV_per_atom": 10, "magnetic_order": "none"}, "notes_on_the_results": {"notes": ["As cut, the slab has an electric field inside, from a polar cut or from charge that passes between its sides, and it wasn't relaxed. Another termination of this face needn't have one. Such a field tilts a slab's levels, and makes its energy depend on its thickness. So its figures are unreliable, and none is given as a value."], "on_the_method": {"known_error": "None applies, since it gives no value."}}, "run_times": {"this_property": ["The learned potential PET-OMat, first guess at the structure, which DFT may not use (6 atoms): 9 s on 4 vCPUs (Intel Xeon).", "The learned potential PET-OMat, screening and relaxations of candidate slabs, 6 runs (at most 128 atoms): from 61 s (1 face) to 2.6 min (12 faces) on 16 vCPUs, summing to 9.4 min.", "r²SCAN+rVV10 single point, 39 runs: from 6 s (12 atoms, 64 k-points) to 4.8 min (84 atoms, 36 k-points, cell with vacuum) on 16 vCPUs, summing to 38 min.", "r²SCAN+rVV10 single point, 7 runs: from 10 s (6 atoms, 96 k-points) to 16 s (12 atoms, 54 k-points) on 4 vCPUs (AMD EPYC), summing to 80 s.", "r²SCAN+rVV10 relaxation in a fixed cell, 6 runs (cell with vacuum): from 26 s (30 atoms, 6 k-points, 8 steps) to 64 s (48 atoms, 4 k-points, 8 steps) on 16 vCPUs (AMD EPYC), summing to 4.3 min.", "r²SCAN+rVV10 single point with band energies, 3 runs (cell with vacuum): from 68 s (42 atoms, 12 k-points, bands at 22 k-points) to 2.2 min (72 atoms, 9 k-points, bands at 20 k-points) on 16 vCPUs (AMD EPYC), summing to 4.7 min.", "r²SCAN+rVV10 single point with band energies, 2 runs (6 atoms, bands at 1 k-point): 8 s (48 k-points) and 10 s (4×4×4 k-mesh) on 4 vCPUs (AMD EPYC).", "HSE06 single point with band energies (6 atoms, 4×4×4 k-mesh, bands at 2 k-points): 15 s on 16 vCPUs (AMD EPYC).", "HSE06 single point, 3 runs (cell with vacuum): from 44 s (30 atoms, 4 k-points) to 87 s (48 atoms, 4 k-points) on 16 vCPUs (AMD EPYC), summing to 3.3 min.", "Together these used 16 vCPU-hours.", "These runs were for 12 cuts of its faces together."]}}